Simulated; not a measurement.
{"formula": "Al4SbAs3", "space_group": "P-43m", "property": "surface energy and band edges", "of": {"face": "(1 1 0)", "terminations": ["Al2SbAs, with Al2As2 at 2.05 Å beneath it as cut", "Al2As2, with Al2SbAs at 2.05 Å beneath it as cut"]}, "method": {"name": "r²SCAN+rVV10 on a slab, with HSE06 for the band edges that are marked so", "program": "dft", "known_error": "In our tests on ten faces, ionisation energies were on average 0.4 eV off in HSE06 and 0.8 in r²SCAN, and up to 1.1 and 1.7 too low (MgO), and seven faces' affinities 0.3 and 0.4 eV off on average, and up to 0.9 and 1.2; the surface energy is untested."}, "notes": ["The cut breaks 6.3 Al–As (2.48 Å) and 2.1 Al–Sb (2.60 Å) bonds per nm², for the two new faces together.", "The slab's two sides differ, so its energy and stress are their means, and any pair of numbers is in the order of the terminations.", "The slab is bare and stoichiometric. A learned potential (PET-OMat) chose its cut and starting positions, from which r²SCAN+rVV10 relaxed it, with its middle held. A reconstruction may have been missed.", "The remaining notes are on the crystal's structure and ground state.", "Without spin–orbit coupling, a narrow gap in r²SCAN+rVV10 of a compound of Sb, Te, Hg or Tl can be too wide as well as too narrow.", "With spin–orbit coupling a gap in r²SCAN+rVV10 is usually too narrow, so it needn't be nearer the real one than the gap without."], "structure": {"cell": {"a": 5.79}, "sites": [["Al", "4e", 0.2591, 0.2591, 0.2591], ["Sb", "1a", 0, 0, 0], ["As", "3c", 0, 0.5, 0.5]], "relaxed_in": "r²SCAN+rVV10", "starting_structure": "an ordered model of a disordered alloy, made by putting other elements into a structure from the Materials Project or the Crystallography Open Database and relaxing it with the learned potential PET-OMat", "slab": {"atoms": 40, "thickness_A": 20.5, "surface_cell": {"a": 5.79, "b": 8.19, "gamma": 90.0}}}, "values": {"mean_surface_energy_J_per_m2": 0.87, "ionisation_energy_eV": [5.46, 5.33], "electron_affinity_eV": [4.4, 4.28], "ionisation_energy_hse06_eV": [5.62, 5.49], "electron_affinity_hse06_eV": [4.26, 4.13], "mean_tensile_surface_stress_averaged_over_directions_N_per_m": 0.6, "outer_atoms_move_out_from_slab_middle_A": [{"Al": -0.54, "Sb": 0.42, "As": 0.14}, {"Al": -0.45, "As": 0.16}]}, "ground_state": {"method": "r²SCAN+rVV10", "program": "dft", "energy_above_hull_meV_per_atom": 30, "magnetic_order": "none"}, "notes_on_the_results": {"notes": ["The values leave out spin–orbit coupling, which takes the crystal's gap from 1.06 to 0.92 eV, and can move both band edges."]}, "run_times": {"this_property": ["The learned potential PET-OMat, first guess at the structure, which DFT may not use (8 atoms): 10 s on 4 vCPUs (Intel Xeon).", "The learned potential PET-OMat, screening and relaxations of candidate slabs, 3 runs (at most 128 atoms): from 56 s (1 face) to 4.5 min (9 faces) on 16 vCPUs (AMD EPYC), summing to 6.5 min.", "r²SCAN+rVV10 single point, 23 runs: from 12 s (24 atoms, 12 k-points, cell with vacuum) to 3.6 min (64 atoms, 50 k-points, cell with vacuum) on 16 vCPUs (AMD EPYC), summing to 18 min.", "r²SCAN+rVV10 single point, 7 runs: from 10 s (8 atoms, 72 k-points) to 86 s (8 atoms, 1,300 k-points) on 4 vCPUs (AMD EPYC), summing to 3.2 min.", "r²SCAN+rVV10 relaxation in a fixed cell, 10 runs (cell with vacuum): from 17 s (24 atoms, 6 k-points, 4 steps) to 2.1 min (96 atoms, 4 k-points, 8 steps) on 16 vCPUs (AMD EPYC), summing to 8.0 min.", "r²SCAN+rVV10 single point with band energies, 5 runs (cell with vacuum): from 48 s (40 atoms, 12 k-points, bands at 22 k-points) to 3.5 min (96 atoms, 9 k-points, bands at 12 k-points) on 16 vCPUs (AMD EPYC), summing to 9.2 min.", "r²SCAN+rVV10 single point with band energies, 2 runs (8 atoms, bands at 1 k-point): 5 s (32 k-points) and 8 s (5×5×5 k-mesh) on 4 vCPUs (AMD EPYC).", "HSE06 single point with band energies (8 atoms, 5×5×5 k-mesh, bands at 1 k-point): 22 s on 16 vCPUs (AMD EPYC).", "HSE06 single point, 4 runs (6 k-points, cell with vacuum): from 3.5 min (24 atoms) to 27 min (48 atoms) on 16 vCPUs (AMD EPYC), summing to 68 min.", "HSE06 single point (64 atoms, 4 k-points, cell with vacuum): 1.9 h on 32 vCPUs (AMD EPYC).", "Together these used 90 vCPU-hours.", "These runs were for 6 cuts of its faces together."]}}